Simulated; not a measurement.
{"formula": "ErSi2", "space_group": "Cmcm", "property": "plasma frequency and Fermi velocity", "method": {"name": "r²SCAN", "program": "Our DFT code and BoltzTraP2 26.3.1", "known_error": "In our tests on 28 metals, its plasma frequencies missed the measured ones by 13% in the median and were mostly too high, most of all in the magnets Fe and FeSn, at 1.7 and 2.6 times the measured."}, "notes": ["BoltzTraP2 interpolated the bands from 791 irreducible k-points. The sums over the Fermi surface are at 300 K, without spin–orbit coupling. The plasma frequency is Drude's, unscreened. All electrons are taken to have one mean free path λ, which isn't calculated. Correlations that make electrons heavier are left out.", "The remaining notes are on the crystal's structure and ground state.", "Er is calculated as trivalent, with its 4f electrons held in the core, so their moment and levels are left out. Its PAW file is pslibrary's, regenerated with an added f projector that was set by agreement with VASP."], "structure": {"cell": {"a": 3.801, "b": 16.432, "c": 3.744}, "sites": [["Er", "4c", 0, 0.1076, 0.25], ["Si", "4c", 0, 0.4577, 0.25], ["Si", "4c", 0, 0.7475, 0.25]], "relaxed_in": "r²SCAN", "starting_structure": "a calculated one from the Open Quantum Materials Database"}, "values": {"plasma_frequency_eV": 5.15, "rms_fermi_velocity_1e5_m_per_s": 6.95, "resistivity_times_mean_free_path_1e-16_ohm_m2": 14.1, "lowest_plasma_frequency_eV": 2.74, "highest_plasma_frequency_eV": 6.15, "resistivity_times_mean_free_path_along_best_axis_1e-16_ohm_m2": 10.6, "resistivity_times_mean_free_path_along_worst_axis_1e-16_ohm_m2": 33.1}, "ground_state": {"method": "r²SCAN", "program": "our DFT code", "energy_above_hull_meV_per_atom": 111, "magnetic_order_without_4f_moments": "none"}, "notes_on_the_results": {"notes": ["The plasma frequency is 6.15 eV along c, 5.85 along a and 2.74 along b, with a root mean square of 5.15. On their own k-mesh, these sums have 0.41 states per eV and atom at the Fermi level.", "The resistivity times λ is 10.6 × 10⁻¹⁶ Ω m² along c, 11.4 along a and 33.1 along b, with a harmonic mean of 14.1.", "The remaining notes are on the crystal's structure and ground state.", "Another structure of this formula, one from the Materials Project in space group I4_1/amd, lies 15 meV per atom below the crystal."]}, "run_times": {"this_property": ["Our DFT code, r²SCAN single point with band energies (6 atoms, 432 k-points, bands at 128 k-points): 16 s on 4 vCPUs (AMD EPYC).", "Our DFT code, r²SCAN single point with band energies, 4 runs (6 atoms, 432 k-points): from 6 s (bands at 290 k-points) to 14 s (bands at 320 k-points) on 16 vCPUs (AMD EPYC), summing to 43 s.", "BoltzTraP2, band interpolation and Boltzmann transport, 3 runs (6 atoms, 4 bands): from 10 s (128 irreducible k-points) to 13 s (791 irreducible k-points) on 4 vCPUs (AMD EPYC), summing to 34 s.", "Together these used 15 vCPU-minutes."]}}